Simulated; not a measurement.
{"formula": "Cs2NaAg3F12", "space_group": "R-3", "property": "relaxed structure and formation energy", "method": {"name": "r²SCAN", "program": "dft", "known_error": "On oxides and halides in our tests, it missed measured formation enthalpies by 0.07 eV per atom and volumes by 1% on average. Its competing phases and elements may have used any of our builds. Put on one zero, their energies agreed within 0.13 meV per atom in nine of ten, but about one magnetic run in fifty ended in another state."}, "notes": ["A learned potential took the relaxation's first steps, and DFT finished it. No distortion of lower symmetry was looked for, except any that an order of spins or orbitals brings, so the crystal may be unstable against one.", "The hull is built from a list of measured and predicted phases of these elements, in the same method. Most of those were relaxed by a learned potential and then loosely by DFT, which in a few left the potential's cell as it was.", "In our tests the cohesive energies of 22 transition metals missed by 0.4 eV per atom on average, and a compound carries its elements' errors in proportion.", "A label such as F1 counts that element's sites, in the structure's order.", "The formation energy is relative to bcc Cs, bcc Na, fcc Ag and F₂ molecules.", "Our list of phases has no other structure of this formula, so none was compared.", "In our tests on oxides and fluorides of Cu or Ag that is beyond divalent, the gap in r²SCAN was typically 45 to 65% narrower than HSE06's, which may itself be too wide."], "structure": {"cell": {"a": 7.852, "c": 17.706}, "sites": [["Cs", "6c", 0, 0, 0.3686], ["Na", "3a", 0, 0, 0], ["Ag", "9d", 0.5, 0, 0.5], ["F", "18f", 0.0036, 0.2271, 0.9217], ["F", "18f", 0.0648, 0.8063, 0.2276]], "relaxed_in": "r²SCAN", "before_relaxation": {"source": "a guess, made by putting other elements into another crystal's structure, and relaxing or resizing it with learned potentials", "space_group": "R-3", "cell": {"a": 7.941, "c": 17.64}, "sites": [["Cs", "6c", 0, 0, 0.3681], ["Na", "3a", 0, 0, 0], ["Ag", "9d", 0.5, 0, 0.5], ["F", "18f", 0.0146, 0.2345, 0.9246], ["F", "18f", 0.0682, 0.8095, 0.2244]]}}, "values": {"formation_energy_eV_per_atom": -1.915, "energy_above_hull_meV_per_atom": 4, "cohesive_energy_eV_per_atom": 3.11, "band_gap_eV": 2.22, "gap_is_direct": false, "least_direct_gap_eV": 2.24, "density_g_per_cm3": 4.43, "volume_Å3_per_atom": 17.51, "magnetic_order": "none", "dimensions_of_bonding": 3, "is_polar": false, "nearest_neighbours_Å": {"Ag–F": 1.92, "Na–F": 2.25, "Cs–F": 3.08}, "neighbours": {"Cs": "9 F (3 at 3.08, 3 at 3.09 and 3 at 3.24 Å) [3 more F at 3.70 Å]", "Na": "6 F at 2.25 Å [NaF₆ octahedron, angles 86 to 94°]", "Ag": "6 F (2 at 1.92, 2 at 1.93 and 2 at 2.77 Å) [AgF₄ square; 2 more F at 3.29 Å]", "F1": "1 Ag at 1.93 Å, 1 Na at 2.25 Å and 1 Cs at 3.24 Å", "F2": "2 Ag at 1.92 and 2.77 Å (113° apart) and 2 Cs at 3.08 and 3.09 Å"}, "shortest_distances_of_other_pairs_Å": {"Na–Ag": 3.72, "Ag–Ag": 3.93}, "lowest_mixture_of_other_formulas": [{"formula": "CsAgF4", "space_group": "P2_1/c", "share_of_atoms": 0.667, "formation_energy_eV_per_atom": -1.933, "structure_is_by_analogy": true}, {"formula": "NaAgF4", "space_group": "I4/mcm", "share_of_atoms": 0.333, "formation_energy_eV_per_atom": -1.89, "structure_is_from": "the Materials Project"}], "energy_above_that_mixture_meV_per_atom": 4}, "notes_on_the_results": {"notes": ["Through its 6 F, Na shares corners with 6 Ag. Through its 6 F, Ag shares corners with 2 Na and 4 Ag (Ag–F–Ag 113°). That count leaves out Cs.", "No moments survive from a start with parallel spins.", "The band gap is indirect, from Γ to the zone-boundary point k = (0, 0.5, 1). The least direct gap lies at Γ. Here k is in the reciprocal axes of the conventional cell."]}, "run_times": {"relaxation_and_ground_state": ["The learned potential PET-MAD, first guess at the structure, which DFT may not use (18 atoms): 9 s on 4 vCPUs (Intel Xeon).", "r²SCAN single point, 2 runs (18 atoms): 19 s (3×3×3 k-mesh, spin-polarised) and 26 s (5×5×5 k-mesh) on 4 vCPUs (Intel Xeon).", "r²SCAN relaxation (18 atoms, 3×3×3 k-mesh, 5 steps): 14 s on 4 vCPUs (Intel Xeon).", "r²SCAN single point with band energies (18 atoms, 3×3×3 k-mesh, bands at 47 k-points): 8 s on 16 vCPUs (Intel Xeon).", "r²SCAN single point with band energies (18 atoms, 3×3×3 k-mesh, bands at 34 k-points): 25 s on 4 vCPUs (Intel Xeon).", "Together these used 8.3 vCPU-minutes."]}}